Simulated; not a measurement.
{"property": "capture of carriers at a defect's level", "host": "wurtzite GaN", "formula": "GaN", "space_group": "P6_3mc", "defect": "Al on a site of Ga next to P on a site of N", "symbol": "Al_Ga–P_N", "level": "(+1/0)", "series": ["Capture at the levels of Al_Ga–P_N in wurtzite GaN", "Capture at the (+1/0) level of Al_Ga in wurtzite GaN, alone and with a neighbouring defect", "Capture at the (+1/0) level of P_N in wurtzite GaN, alone and with a neighbouring defect"], "method": "Every value is calculated by DFT, and not measured, in our plane-wave PAW DFT code. Each is under its method's name: the screened hybrid HSE06; DD-r²SCAN, which is r²SCAN with a share of 1/ε∞ = 0.184 of unscreened exact exchange; the middle-range hybrid HISS; or plain r²SCAN, whose gap is too narrow. The cell has 156 sites, on r²SCAN's lattice, with one mean-value k-point and smooth cutoffs centred on 480 eV (HSE06 and HISS) and 510 eV (DD-r²SCAN and r²SCAN). Each charge's start came from a search of many sites, shapes and spins in r²SCAN and HSE06, on an earlier build. HSE06 relaxed those starts. To find two states that a downhill path joins, one charge's structure is then given the other charge and relaxed. Each method relaxed both states at those spins, and followed each along the line through the minima, with closed shells kept unpolarised. Lower electronic states were searched for at both minima's structures, and not at the other points. The points take a looser SCF tolerance than the default, which moved a test's energy by under 0.2 meV. Where the carrier leaves its orbital on the defect, the difference of the two curves is extended as a straight line. Levels have Kumagai and Oba's correction (Phys. Rev. B 89, 195205), and count from that method's own band edges. The ions beyond the cell are added, as a second vibration that a point charge displaces, to the relaxation energies, Huang–Rhys factors, light, barriers and cross-sections. Cross-sections follow Alkauskas, Yan and Van de Walle (Phys. Rev. B 90, 075202), on each method's anharmonic curves. All take HSE06's electron–phonon coupling with the bands within 26 meV of the edge, uncorrected for the cell's charge, and a point charge's Sommerfeld factor at HSE06's harmonic mean mass. That analysis is by our own code. There is no spin–orbit coupling, dispersion term, vibrational entropy or narrowing of the gap by vibrations.", "lab_check": {"result": "This kind missed most of the marks that were set before it was compared with measurements. Only its levels passed. The figures are HSE06's, mostly for Si, Ge and GaN, and no gate oxide or silicon nitride was checked.", "levels": "Passed in HSE06 and DD-r²SCAN, and missed in the other two. 55 of 57 were found, and missed by 0.13 eV on average (10% of the gap), and by up to 0.67. DD-r²SCAN's missed by 0.13, HISS's by 0.18 and r²SCAN's by 0.28. Differences within a host missed by 0.14 eV, which is 90% of their mean size, though those over 0.2 eV had the right sign in 93% of pairs. The only three in oxides (Ga₂O₃ and ZnO) were all about 0.4 eV too shallow (34 to 71% of their depth). HSE06's gaps of GaN and AlN are 8% too narrow, and the other hybrids' 5 to 16% too wide. Oxides' gaps may be further off.", "relaxation_energies": "Missed. 20 were too large by 0.17 eV on average (53% of the measured mean), as an offset and not a factor, and the other hybrids' were larger still. In GaN about 0.07 eV of that comes from how the measured ones are defined. Changes within a host were good to 28%, and those over 0.1 eV had the right sign in 96% of pairs. Ten phonon energies were 37% too low, largely as they leave out the ions beyond the cell.", "light": "Missed. All 16 energies were too low, by 0.45 eV on average (17%; DD-r²SCAN's missed by 12% and HISS's by 11%) and by up to 1.3 in ZnO, though changes over 0.2 eV within a host all had the right sign. Ten widths in GaN were within 11% on average, but their order was unreliable.", "cross_sections": "Missed badly. 30 of 44 got a value. The 16 that release under three times their relaxation energy were off by a median factor of 10, and by up to 10⁵. The other 14 were off by a median factor of about 6,000, and by up to 10¹⁰ or more, nearly all too low, as were all 7 at attractive centres.", "barriers": "Missed. The cross-sections' own had a value for only 11, which missed by 0.02 eV on average, or as much as their size. Of the 16 classical barriers on the curves, 8 were under 0.1 eV, and the rest were 0.12 to 2.3 eV. So a high barrier or a small cross-section here doesn't show that the real capture is slow."}, "known_error": "A random sample, of 69 levels of 25 defects, was repeated in HSE06 in a cell about twice as large, at one k-point. In gaps over 2 eV the levels moved by 0.3% of the gap on average, the relaxation energies by 1.5% of their mean and the barriers by 5% of theirs. In narrower gaps those were 1.3%, 7% and 27%, the last mostly in a few cases. Cross-sections typically moved under twofold, but at worst by over 10⁵ (in Ge). By the later, fuller set of those repeats, about one in nine distances between the minima, and one in seven Huang–Rhys factors, moved by 10% or more. Searching 26 crossings in all coordinates changed their barriers by about 20% of their mean, and lowered 5 by over 0.1 eV. In a small cell, VASP's HSE06 repeated 172 sums of the two relaxation energies to 0.3% of their mean in the wider gaps, and to 0.5% in the narrower. In one more it ended in another electronic state, and was 55% higher. A barrier that rests on an extended curve is rough. Searching 61 defects again, with three times the random moves, found a lower state at 7 of their 183 stable charges (4%).", "definitions": "Q is the mass-weighted distance along the straight line from the higher charge's minimum (x = 0) to the lower's (x = 1). A charge's relaxation energy is its energy at the other's structure above its own minimum. Its phonon energy is from the cell's curvature along Q about that minimum, and its Huang–Rhys factor counts the phonons in its relaxation. A barrier on the curves is the least classical energy at which the two states meet, with the carrier at its band's edge. Tunnelling or a crossing off the line can make a real activation energy far lower, and a repulsive centre's field adds to it. Marcus's is (released − λ)²/4λ, for the mean relaxation energy λ, where the two are within twofold. A capture is inverted if it releases more than the final charge's relaxation energy. Light's energies are vertical ones, between the level and that band's edge. They're given where they lie in the gap and both charges keep the carrier on the defect, and don't show that it glows. A width is at half height, for a Gaussian. It takes one vibration along the line for all those in the cell, and so is narrower than they would give wherever soft and stiff ones both take part. A cross-section is for direct capture by many phonons alone, into one final structure, and is the coefficient over √(3kT/m), with the density-of-states mass. It leaves out capture through excited or hydrogen-like states, other vibrations, Auger capture and light, so a real one can be far larger. The carrier is taken to be in its band, though many oxides trap holes by themselves. A host's atom between the sites, with an empty site beside it, has sometimes just swung aside by about 1 Å, with its bonds whole. A small v is a vacancy.", "notes_with_values_in_HSE06_unless_they_name_another_method": ["Some of these results are doubtful; see the notes after them."], "band_gap_eV": {"HSE06": 3.21, "DD-r²SCAN": 3.69, "HISS": 4.06, "r²SCAN": 2.36}, "level_above_valence_band_eV": {"HSE06": 0.2, "DD-r²SCAN": 0.39, "HISS": 0.4, "r²SCAN": -0.08}, "distance_between_the_minima_u½Å": {"HSE06": 1.26, "DD-r²SCAN": 1.28, "HISS": 1.41, "r²SCAN": 0.74}, "longest_move_of_an_atom_Å": {"HSE06": 0.07, "DD-r²SCAN": 0.08, "HISS": 0.1, "r²SCAN": 0.04}, "part_of_each_relaxation_energy_from_ions_beyond_the_cell_eV": 0.14, "states": [{"charge": 1, "net_spin_μB": 1, "structure_in_HSE06": "One Al lies 0.41 Å from a 4-fold site of Ga, with 3 N at 1.87 Å and 1 P at 2.26 Å. One P lies on a 4-fold site of N, with 3 Ga at 2.23 to 2.30 Å and 1 Al at 2.26 Å. Those two atoms are 2.26 Å apart.", "relaxation_is_a_rough_one_from_an_extended_curve_in": "HSE06, DD-r²SCAN, HISS and r²SCAN", "relaxation_energy_eV": {"HSE06": 0.35, "DD-r²SCAN": 0.37, "HISS": 0.49, "r²SCAN": 0.2}, "phonon_energy_meV": {"HSE06": 34, "DD-r²SCAN": 35, "HISS": 38, "r²SCAN": 28}, "Huang_Rhys_factor": {"HSE06": 7.7, "DD-r²SCAN": 8.0, "HISS": 11.0, "r²SCAN": 3.5}}, {"charge": 0, "net_spin_μB": 0, "structure_in_HSE06": "One Al lies 0.35 Å from a 4-fold site of Ga, with 3 N at 1.88 Å and 1 P at 2.23 Å. One P lies on a 4-fold site of N, with 3 Ga at 2.21 Å and 1 Al at 2.23 Å. Those two atoms are 2.23 Å apart.", "relaxation_energy_eV": {"HSE06": 0.46, "DD-r²SCAN": 0.48, "HISS": 0.6, "r²SCAN": 0.25}, "phonon_energy_meV": {"HSE06": 41, "DD-r²SCAN": 42, "HISS": 45, "r²SCAN": 40}, "Huang_Rhys_factor": {"HSE06": 9.2, "DD-r²SCAN": 9.6, "HISS": 12.0, "r²SCAN": 4.1}}], "electron_capture": {"reaction": "Al_Ga–P_N(+1) + e⁻ → Al_Ga–P_N(0)", "centre": "attractive", "energy_released_eV": {"HSE06": 3.02, "DD-r²SCAN": 3.3, "HISS": 3.66, "r²SCAN": 2.44}, "barrier_rests_on_an_extended_curve_in": "r²SCAN", "barrier_on_the_curves_eV": {"DD-r²SCAN": "over 2.5", "HISS": "over 2.5"}, "Marcus's_barrier_eV": {"HSE06": "over 2.5", "DD-r²SCAN": "over 2.5", "HISS": "over 2.5", "r²SCAN": "over 2.5"}, "emitted_light_eV": {"HSE06": 2.56, "DD-r²SCAN": 2.82, "HISS": 3.06, "r²SCAN": 2.2}, "its_width_at_0_K_eV": {"HSE06": 0.39, "DD-r²SCAN": 0.4, "HISS": 0.44, "r²SCAN": 0.32}, "doubts_on_the_cross_section": "In HSE06 the capture releases over three times its relaxation energy, where one vibration gives far too little, and other routes usually take over. The coupling along the line is very weak, as it is where symmetry forbids it, so other vibrations, or a band just past the edge, may carry the capture. An attractive centre often captures much faster through its hydrogen-like states.", "direct_multiphonon_cross_section_at_300_K_cm²": {"HSE06": "under 1e-24", "DD-r²SCAN": "under 1e-24", "HISS": "under 1e-24", "r²SCAN": "under 1e-24"}, "in_HSE06": {"coupling_eV_per_u½Å": 0.001, "coupling_taken_at": "Al_Ga–P_N(+1)", "Sommerfeld_factor_at_300_K": 7.4}}, "hole_capture": {"reaction": "Al_Ga–P_N(0) + h⁺ → Al_Ga–P_N(+1)", "centre": "neutral", "energy_released_eV": {"HSE06": 0.2, "DD-r²SCAN": 0.39, "HISS": 0.4, "r²SCAN": -0.08}, "barrier_rests_on_an_extended_curve_in": "HSE06, DD-r²SCAN and HISS", "barrier_on_the_curves_eV": {"HSE06": 0.02, "DD-r²SCAN": 0.0, "HISS": 0.0}, "Marcus's_barrier_eV": {"HSE06": 0.03, "DD-r²SCAN": 0.0, "HISS": 0.01, "r²SCAN": 0.1}, "absorbed_light_that_frees_the_carrier_eV": {"HSE06": 0.65, "DD-r²SCAN": 0.87, "HISS": 1.0, "r²SCAN": 0.17}, "doubts_on_the_cross_section": "A value over 3.2e-14 cm² passes what s-wave scattering allows at 300 K, so it only shows that the capture is very fast.", "direct_multiphonon_cross_section_at_300_K_cm²": {"HSE06": 4.3e-14, "DD-r²SCAN": 9.2e-14, "HISS": 7.8e-14, "r²SCAN": 3e-16}, "its_range_among_the_hybrids_in_decades": 0.3, "in_HSE06": {"coupling_eV_per_u½Å": 0.11, "coupling_taken_at": "Al_Ga–P_N(+1)", "Sommerfeld_factor_at_300_K": 1.0, "coefficient_at_300_K_cm³_per_s": 4.3e-07, "cross_section_cm²": {"150 K": 6.5e-14, "450 K": 3.3e-14}, "its_activation_energy_near_300_K_eV": -0.02}}, "agreement_between_methods": {"the_level_lies": {"in the gap's lower half": "HSE06, DD-r²SCAN and HISS", "outside the gap": "r²SCAN"}, "the_lower_barrier_on_the_curves_is": {"the hole's": "HSE06, DD-r²SCAN, HISS and r²SCAN"}, "the_electron's_capture_is": {"inverted": "HSE06, DD-r²SCAN, HISS and r²SCAN"}, "the_hole's_capture_is": {"not inverted": "HSE06, HISS and r²SCAN", "inverted": "DD-r²SCAN"}, "range_of_λ_among_the_hybrids_as_percent_of_its_mean": 30}, "atoms_in_HSE06": {"orbital_that_takes_the_carrier": "By Löwdin's projections at x = 0.5 and one k-point, which can make like atoms differ, it has 32% on P1 (mostly p), 8% on N5 (mostly p), 8% on N4 (mostly p) and 5% on Ga3 (mostly p), and 14% on the half of the atoms that is furthest from the defect.", "bonds_and_near_distances_that_change_most_Å_from_+1_to_0": ["Ga3–P1 2.301 → 2.206", "Ga2–P1 2.260 → 2.206", "Ga5–N5 1.976 → 1.927", "N4–Ga4 1.967 → 1.927", "Ga3–N7 1.902 → 1.939", "N6–Ga3 1.904 → 1.936"], "columns": "atom | place at x = 0, in Å from the defect's middle | move to x = 1, in Å | moments at x = 0 and 1, in μB | Bader charges likewise", "nearest_atoms": ["P1 | 0.00 0.01 1.13 | -0.01 -0.02 0.04 | 0.34 0.00 | -1.14 -1.40", "N1 | -1.60 -0.93 -1.44 | 0.00 0.00 0.00 | 0.01 0.00 | -1.88 -1.89", "N2 | -0.01 1.84 -1.44 | 0.00 -0.01 0.01 | 0.00 0.00 | -1.89 -1.89", "N3 | 1.59 -0.94 -1.44 | 0.00 0.00 0.00 | 0.01 0.00 | -1.88 -1.89", "Ga1 | -0.03 2.07 1.97 | 0.02 -0.03 -0.01 | 0.01 0.00 | 1.53 1.51", "Ga2 | 1.78 -1.10 1.99 | 0.00 0.06 -0.03 | 0.04 0.00 | 1.53 1.51", "Ga3 | -1.82 -1.09 2.00 | 0.03 0.05 -0.04 | 0.07 0.00 | 1.53 1.51", "N4 | 3.20 -0.02 1.23 | 0.06 0.00 0.00 | 0.09 0.00 | -1.64 -1.68", "N5 | -3.21 -0.01 1.22 | -0.06 -0.01 0.01 | 0.10 0.00 | -1.63 -1.68", "N6 | -1.63 -2.82 1.22 | -0.02 -0.01 0.01 | 0.05 0.00 | -1.66 -1.68", "N7 | -1.63 -0.95 3.88 | -0.01 0.00 0.00 | 0.03 0.00 | -1.66 -1.68", "Ga4 | 4.81 -0.94 1.87 | 0.02 0.00 0.00 | 0.01 0.00 | 1.68 1.69", "Ga5 | -4.83 -0.94 1.88 | -0.01 0.00 0.00 | 0.01 0.00 | 1.68 1.69"]}, "curves_in_HSE06": {"columns": "x | Q in u½Å | the cell's energy in eV above its own minimum, of Al_Ga–P_N(+1) | of Al_Ga–P_N(0). Brackets mark a point that the curve leaves out, as one charge's electrons are changing their state there or before it, and a dash one that wasn't obtained.", "points": ["-3.35 | -4.23 | 2.590 | 5.237", "-1.60 | -2.02 | 0.601 | 2.012", "-0.80 | -1.01 | 0.148 | 0.991", "0.00 | 0.00 | 0.000 | 0.314", "0.25 | 0.32 | 0.014 | 0.178", "0.50 | 0.63 | 0.054 | 0.080", "0.75 | 0.95 | 0.117 | 0.020", "1.00 | 1.26 | (0.199) | 0.000", "1.66 | 2.10 | (0.474) | 0.145", "2.34 | 2.95 | – | 0.608", "3.02 | 3.81 | – | 1.408", "3.72 | 4.69 | – | 2.608"]}, "host_crystal": {"primitive_cell_Å": ["3.1839 0.0000 0.0000", "-1.5920 2.7574 0.0000", "0.0000 0.0000 5.1846"], "supercell_matrix": [[3, -1, 1], [-2, -3, 2], [1, -2, -2]], "nearest_image_Å": 12.6, "means_over_directions_in_r²SCAN": {"optical_permittivity": 5.43, "static_permittivity": 9.95, "mean_longitudinal_optical_phonon_meV": 91}, "masses_of_one_band_and_valley_in_HSE06": {"electron": {"density_of_states": 0.2, "harmonic_mean": 0.2}, "hole": {"density_of_states": 1.4, "harmonic_mean": 0.51}}}, "notes_on_the_results": {"notes_with_values_in_HSE06_unless_they_name_another_method": ["In the search for starts this pair at +1 and 0 lay above its separated parts at every Fermi level, so there it isn't bound, and would last only while they can't move.", "In r²SCAN the level lies outside the gap, so one of the two charges would give up its carrier to a band.", "In r²SCAN part of the carrier's orbital lies far from the defect's middle, so its values may depend on the cell's size."]}, "run_times": ["HSE06 relaxation and search for lower electronic states in our DFT code, 3 runs (156 atoms): 19 to 26 s each on one H100.", "HSE06 in our DFT code: both charges' relaxations, the points of both curves, and the searches for lower electronic states (156 atoms): 162 s on one H100.", "HSE06 relaxation of the perfect supercell, and band edges in the primitive cell, in our DFT code (156 atoms): 19 s on one H200.", "HSE06 electron–phonon couplings with the band edges in our DFT code (156 atoms): 123 s on one H100.", "DD-r²SCAN in our DFT code: both charges' relaxations, the points of both curves, and the searches for lower electronic states (156 atoms): 202 s on one H100.", "DD-r²SCAN relaxation of the perfect supercell, and band edges in the primitive cell, in our DFT code (156 atoms): 17 s on one H200.", "HISS in our DFT code: both charges' relaxations, the points of both curves, and the searches for lower electronic states (156 atoms): 236 s on one H100.", "HISS relaxation of the perfect supercell, and band edges in the primitive cell, in our DFT code (156 atoms): 28 s on one H200.", "r²SCAN in our DFT code: both charges' relaxations, the points of both curves, and the searches for lower electronic states (156 atoms): 760 s on 32 vCPUs (AMD EPYC 9755).", "r²SCAN relaxation of the perfect supercell, and band edges in the primitive cell, in our DFT code (156 atoms): 12 s on one H200."]}